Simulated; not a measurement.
{"formula": "RhP2", "space_group": "P2_1/c", "property": "point defect", "of": {"defect": "Se on P's site", "site": ["P", "4e", 0.3398, 0.6198, 0.1335]}, "method": {"name": "r²SCAN supercell at one k-point, searched from several starting structures in PBEsol, corrected for its size, and set against HSE06's band edges", "program": "VASP 6.6.1, with our DFT code for the band edges and the permittivity, and pydefect 0.10.1 for the correction", "known_error": "Twenty donors' levels were 0.15 eV from measured ones on average, but the seven deeper than 0.1 eV were 0.4 off and the worst 1.4; formation energies were 0.5 eV off for Schottky and Frenkel pairs, nearly all in halides, and a like calculation of neutral oxygen vacancies was 0.8 eV off."}, "notes": ["Charges from +1 to −1 were calculated, in a supercell of 72 atoms whose images lie 10.9 Å apart. There, at one mean-value k-point, away from Γ, VASP relaxed nine defect structures with PBEsol, and then, with r²SCAN, the best at each charge that the defect held. A relaxation stops, often at its first step in the second functional, once it is predicted to gain under 4 meV more in the first or 8 meV in the second, and that gain is counted. One that runs out of steps may have up to 50 meV left. The size correction (after Kumagai and Oba) uses a static permittivity of 24 to 27 by axis. Of two sites it is on the one that is lowest at a charge of +1, by 0.33 eV in PBEsol. Its other charges were started only there, and on another site its levels may differ.", "Only the nearest neighbours are listed, so longer bonds may be left out."], "caution": "Some of these results are doubtful; see the notes after them.", "values": {"host_band_gap_eV": 0.82, "stable_charges": [1, 0], "further_charges_may_be_stable": true, "transition_levels": [{"charges": "+1/0", "above_valence_band_eV": 0.78, "below_conduction_band_eV": 0.04, "kind": "shallow donor"}], "formation_energy_with_fermi_level_at_valence_band_top_eV": {"+1": 0.05, "0": 0.84}, "formation_energy_with_fermi_level_in_mid_gap_eV": 0.46, "growth_for_these_energies": {"favours_the_defect": "most", "chemical_potentials_from_elements_at_0_K_eV": {"Se": -0.5, "P": -0.45}, "in_equilibrium_with": ["solid RhPSe from Alexandria"]}}, "structure": {"cell": {"a": 5.766, "b": 5.81, "c": 5.858, "beta": 112.47}, "sites": [["Rh", "4e", 0.2278, 0.0016, 0.2105], ["P", "4e", 0.1656, 0.1226, 0.813], ["P", "4e", 0.3398, 0.6198, 0.1335]], "relaxed_in": "r²SCAN", "starting_structure": "a calculated one from the Materials Project"}, "ground_state": {"method": "r²SCAN", "program": "our DFT code", "energy_above_hull_meV_per_atom": 0, "magnetic_order": "none"}, "notes_on_the_results": {"notes": ["Aligned by the mean electrostatic potential, HSE06's valence-band top lies 0.26 eV below r²SCAN's, and its conduction-band bottom 0.09 eV above r²SCAN's, whose gap is 0.47 eV with the supercell's settings. Unless it is said below, a deep level stays put while those edges move, so its depth changes by that edge's shift.", "The level (+1/0) is shallow: no deeper state of its electron was found by a search that began in PBEsol, and a hydrogen-like model with a calculated band mass of 1.8 free-electron masses binds it by roughly 0.038 eV.", "At a charge of +1, it has 1 P at 2.32 Å and 3 Rh at 2.46 Å, where P had 1 P at 2.22 Å and 3 Rh at 2.41 Å.", "This method can miss carriers that trap themselves on low-spin Co in its oxides, so it may miss one on Rh here, and a shallow level may in truth be deep. At a charge of −1 the extra electrons spread widely from each of the search's usual starting structures that settled in PBEsol, whose conduction band lies too low. So four distorted starting structures were relaxed again at a k-point where that band lies 0.10 eV higher. None gave a settled structure with those electrons localised in the gap. A DX centre isn't ruled out.", "The remaining notes are on the crystal's structure and ground state.", "In r²SCAN, a gap as narrow as this crystal's is often half the real one, or less."]}, "run_times": {"this_property": ["Our DFT code, r²SCAN single point (12 atoms, 48 k-points): 8 s on 4 vCPUs (AMD EPYC).", "Our DFT code, HSE06 single point with band energies (12 atoms, 90 k-points, bands at 7 k-points): 2.0 min on 16 vCPUs (AMD EPYC).", "Our DFT code, r²SCAN single point with band energies (12 atoms, 5×5×5 k-mesh, bands at 4 k-points): 10 s on 4 vCPUs (AMD EPYC).", "Our DFT code, r²SCAN DFPT Γ-point phonons, permittivity and Born charges with their ground state (12 atoms, 128 k-points, 520-point k-mesh for the density and further k-points of its own for the field's response): 2.2 min on 16 vCPUs (AMD EPYC).", "pydefect, finite-size charge corrections, 8 runs: 2 to 3 s each on 4 vCPUs (AMD EPYC), summing to 21 s.", "Its runs, timed or not, include those on the perfect crystal, and any on an element, but not those behind its hull of competing phases."]}}